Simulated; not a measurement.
{"formula": "Ta2O5", "space_group": "C2/c", "property": "refractive index and optical absorption", "method": {"name": "r²SCAN by independent particles, moved to HSE06's gap, without excitons, local fields, phonons or spin–orbit coupling", "program": "dft", "known_error": "In our tests on 54 crystals with direct gaps over 1.2 eV, it missed the refractive index measured below the gap by 3% on average, while Abbe numbers were about a quarter too high, and absorption near the edge was often only half the measured."}, "notes": ["The onsets share the error of HSE06's gap. In our tests on 35 oxides of early transition metals to which it gave over 4 eV, HSE06's gap was always wider than the measured one, mostly an edge of absorption, by 1.0 eV on average.", "Coordinates of k are in the reciprocal axes of the conventional cell.", "The remaining notes are on the crystal's structure and ground state.", "In a wide-gap oxide of Ti, V, Nb, Ta, Mo or W, the gap in r²SCAN is typically 0 to 15% below the measured edge of absorption, by our tests."], "structure": {"cell": {"a": 12.82, "b": 4.867, "c": 5.534, "beta": 103.83}, "sites": [["Ta", "8f", 0.1402, 0.2463, 0.2654], ["O", "4e", 0, 0.1031, 0.25], ["O", "8f", 0.1102, 0.4453, 0.9751], ["O", "8f", 0.2049, 0.0706, 0.6275]], "relaxed_in": "r²SCAN", "starting_structure": "a calculated one from the Open Quantum Materials Database"}, "values": {"refractive_index_at_long_wavelengths": 2.18, "electronic_permittivity": 4.75, "refractive_index_at_589_nm": 2.24, "refractive_index_at_589_nm_by_polarisation": {"at 39° from a": 2.17, "along b": 2.22, "at 25° from c": 2.32}, "birefringence_at_long_wavelengths": 0.132, "birefringence_at_589_nm": 0.152, "abbe_number": 28, "onset_of_direct_absorption_at_1_per_μm_eV": 5.0, "onset_above_band_gap_eV": 0.27, "onset_of_direct_absorption_at_10_per_μm_eV": 5.2, "direct_absorption_at_589_nm_per_μm": 0, "efficiency_of_an_ideal_solar_cell_0.5_μm_thick_by_direct_absorption_percent": 0.0}, "measured": ["Measured on Ta2O5 (phase not stated): electronic permittivity 4.8.", "Measured on Ta2O5 (phase not stated): electronic permittivity 4.84 (from refractive index squared).", "Measured on Ta2O5 (phase not stated): electronic permittivity 4.84 (refractive index squared).", "Measured on Ta2O5 (phase not stated): refractive index 2.24 (single crystal, at 514.5 nm).", "Measured on Ta2O5 (phase not stated): refractive index 2.28 (at 400 nm)."], "ground_state": {"method": "r²SCAN", "program": "dft", "energy_above_hull_meV_per_atom": 0, "magnetic_order": "none"}, "notes_on_the_results": {"notes": ["Every transition is moved up by 1.09 eV, which makes the least direct gap 4.94 eV, as in HSE06. The band gap in HSE06 is 4.73 eV, and without phonons nothing is absorbed between the two.", "The transition across r²SCAN's least direct gap, at a point near k = (0.78, 0.01, −0.27), is weak: its Kane energy 2|p|²/m is 0.06 eV, as a mean over polarisations. The first transition at that point whose mean Kane energy is 1 eV or more lies 0.28 eV higher.", "The polarisations' onsets lie close together: their spread, from where one reaches 1 per μm to where all do, is 0.06 eV.", "Up to 12 eV, the mean ε₂, smoothed, has a peak of 7.6 at 6.4 eV."]}, "run_times": {"this_property": ["HSE06 single point with band energies (14 atoms, 36 k-points, bands at 4 k-points): 53 s on 16 vCPUs (Intel Xeon).", "r²SCAN single point with independent-particle optics, 2 runs (14 atoms, 100 k-points): 13 s (1 k-point for the optics, 44 empty bands) and 4.6 min (59 empty bands) on 4 vCPUs (Intel Xeon).", "Together these used 33 vCPU-minutes."]}}